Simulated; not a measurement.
{"formula": "La3TeS2", "space_group": "P-3m1", "property": "orbital make-up of the electronic states", "method": {"name": "r²SCAN+rVV10, with Löwdin's projections of the states", "program": "our DFT code", "known_error": "In our tests on 61 crystals, our DFT code and VASP agreed within 0.05 eV on a centre and 1 point on a share nine times in ten, but another choice of orbitals often changes a share by 10 to 60% of itself, and typically moves a centre by 0.1 eV, or by 0.3 for an early metal's d and 0.7 for a metal's p."}, "notes": ["Our DFT code projects the states on free atoms' orbitals, made orthogonal by Löwdin's method, and our own script averages over energy, so counts and shares are approximate.", "A shell's centre is the mean energy of the middle 80% of its filled states, over all its element's atoms, and its marks are the means around their 10% and 90% points. Its count includes its share of the bonds, so a formally empty shell has one too.", "Energies are from the Fermi level, and states are counted down to −12 eV, or −17 for La 5d, Te 5s, Te 5p and S 3p. A shell may have gaps between its marks, so its centre is a mean and needn't be a level. Weight in a distant band can pull a mark far out, and the centre too.", "Densities of states are of both spins, and are converged to about 5%, except beside narrow peaks and in dips. Those at the Fermi level are averaged over about 0.1 eV, so beside a steep edge they take in its tail.", "The rest of the states lies in shells that aren't named, such as most elements' outer s, or in no orbital, as between the atoms. Most metals' empty p shells aren't projected on, so their neighbours' counts and shares take in part of that weight.", "The d shell of La is wide enough to take in part of the neighbours' states, so its weight in the filled states and at the Fermi level can be too high.", "The f shell of La is empty in the free atom, so its count is mixed in from other states, and its weight in the filled states and at the Fermi level depends much on the projection.", "These states are calculated without spin–orbit coupling, which would split Te 5p."], "values": {"filled_shells": {"La 5d": {"electrons_per_atom": 2.1, "centre_eV": null, "lower_mark_eV": null, "upper_mark_eV": -0.3}, "La 4f": {"electrons_per_atom": 0.2, "centre_eV": -2.25, "lower_mark_eV": -4.8, "upper_mark_eV": -0.1}, "Te 5s": {"electrons_per_atom": 1.6, "centre_eV": -12.06, "lower_mark_eV": -12.2, "upper_mark_eV": -12.0}, "Te 5p": {"electrons_per_atom": 4.4, "centre_eV": -3.76, "lower_mark_eV": -4.9, "upper_mark_eV": -2.9}, "S 3p": {"electrons_per_atom": 4.5, "centre_eV": -4.69, "lower_mark_eV": -5.4, "upper_mark_eV": -4.0}}, "states_at_the_fermi_level_per_eV_per_atom": 0.54, "mean_states_per_eV_per_atom_in_ranges_from_the_fermi_level": {"−1.5 to 0 eV": 0.32, "−0.3 to 0 eV": 0.56, "0 to 0.3 eV": 0.56, "0 to 1.5 eV": 1.1}, "shares_at_the_fermi_level_percent": {"La 5d": 70, "La 4f": 17, "S 3p": 4, "Te 5p": 2, "the rest": 6}, "states_at_the_fermi_level_per_eV_per_atom_of_its_element": {"La 5d": 0.76, "La 4f": 0.19, "Te 5s": 0.003, "Te 5p": 0.066, "S 3p": 0.066}}, "structure": {"cell": {"a": 4.273, "c": 10.578}, "sites": [["La", "1a", 0, 0, 0], ["La", "2d", "1/3", "2/3", 0.3025], ["Te", "1b", 0, 0, 0.5], ["S", "2d", "1/3", "2/3", 0.8458]], "relaxed_in": "r²SCAN+rVV10", "starting_structure": "a calculated one from the Open Quantum Materials Database"}, "ground_state": {"method": "r²SCAN+rVV10", "program": "our DFT code", "energy_above_hull_meV_per_atom": 18, "magnetic_order": "none"}, "notes_on_the_results": {"notes": ["Part of La 5d lies far down, among the s bands, which pull its lower mark down to −9.1 eV, and can pull its centre too, which comes out at −3.23 eV, so neither is given as a value.", "Within 1.5 eV of the Fermi level the density of states, per eV and atom and averaged over about 0.1 eV, is highest (3.94) at the upper end of that range. Within 1.5 eV of the Fermi level it is lowest (0.12) at the lower end of that range."]}, "run_times": {"this_property": ["Our DFT code, r²SCAN+rVV10 single point with density of states (6 atoms, 400 k-points, 2,268-point k-mesh for the density of states): 14 s on 16 vCPUs (AMD EPYC)."]}}